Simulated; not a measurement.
{"formula": "Ac2O(CN2)2", "space_group": "C2/c", "property": "relaxed structure and formation energy", "method": {"name": "r²SCAN", "program": "dft", "known_error": "On compounds other than oxides and halides in our tests, it missed measured formation enthalpies by 0.06 eV per atom and volumes by 1.6% on average."}, "notes": ["A learned potential took the relaxation's first steps, and DFT finished it. No distortion of lower symmetry was looked for, except any that an order of spins or orbitals brings, so the crystal may be unstable against one.", "The values with spin–orbit coupling rest on a further run, with no atom moved. All the others leave it out.", "The hull is built from a list of measured and predicted phases of these elements, in the same method. Most of those were relaxed by a learned potential and then loosely by DFT, which in a few left the potential's cell as it was.", "A label such as N1 counts that element's sites, in the structure's order.", "The formation energy is relative to fcc Ac, graphite, O₂ molecules and N₂ molecules.", "Our list of phases has no other structure of this formula, so none was compared.", "Actinium has no stable isotope, so this crystal is radioactive.", "The gap in r²SCAN is typically 20 to 30% too narrow, by our tests."], "structure": {"cell": {"a": 14.002, "b": 6.484, "c": 6.274, "beta": 105.42}, "sites": [["Ac", "8f", 0.1016, 0.215, 0.0771], ["C", "8f", 0.1511, 0.2719, 0.6124], ["O", "4e", 0, 0.9766, 0.25], ["N", "8f", 0.0916, 0.3795, 0.478], ["N", "8f", 0.2066, 0.1583, 0.7466]], "relaxed_in": "r²SCAN", "before_relaxation": {"source": "a guess, made by putting other elements into another crystal's structure, and relaxing or resizing it with learned potentials", "space_group": "C2/c", "cell": {"a": 13.876, "b": 6.444, "c": 6.265, "beta": 104.97}, "sites": [["Ac", "8f", 0.1004, 0.2135, 0.074], ["C", "8f", 0.1529, 0.2734, 0.6103], ["O", "4e", 0, 0.9783, 0.25], ["N", "8f", 0.0928, 0.3802, 0.4759], ["N", "8f", 0.2088, 0.1614, 0.7452]]}}, "values": {"formation_energy_eV_per_atom": -1.477, "energy_above_hull_meV_per_atom": 0, "cohesive_energy_eV_per_atom": 6.4, "band_gap_eV": 4.07, "gap_is_direct": false, "least_direct_gap_eV": 4.31, "density_g_per_cm3": 6.65, "volume_Å3_per_atom": 15.25, "magnetic_order": "none", "formation_energy_with_spin_orbit_eV_per_atom": -1.473, "band_gap_with_spin_orbit_eV": 4.01, "least_direct_gap_with_spin_orbit_eV": 4.29, "dimensions_of_bonding": 3, "is_polar": false, "nearest_neighbours_Å": {"C–N": 1.23, "Ac–O": 2.5}, "neighbours": {"Ac": "2 O at 2.50 and 2.53 Å and 6 N at 2.70 to 2.88 Å", "C": "2 N at 1.23 Å (177° apart)", "O": "4 Ac (2 at 2.50 and 2 at 2.53 Å)", "N1": "1 C at 1.23 Å and 3 Ac (1 at 2.70, 1 at 2.77 and 1 at 2.84 Å)", "N2": "1 C at 1.23 Å and 3 Ac (1 at 2.75, 1 at 2.87 and 1 at 2.88 Å)"}, "shortest_distances_of_other_pairs_Å": {"Ac–C": 3.19, "Ac–Ac": 3.92}, "lowest_mixture_of_other_formulas": [{"formula": "Ac2(CN2)3", "space_group": "C2/m", "share_of_atoms": 0.611, "formation_energy_eV_per_atom": -0.928, "structure_is_by_analogy": true}, {"formula": "Ac2O2(CN2)", "space_group": "P-3m1", "share_of_atoms": 0.389, "formation_energy_eV_per_atom": -2.291, "structure_is_by_analogy": true}], "energy_above_that_mixture_meV_per_atom": -19}, "notes_on_the_results": {"notes": ["Through its 2 O and 6 N, Ac shares a face with 1 Ac, edges with 5 Ac, and corners with 5 Ac. That count leaves out C.", "The relaxed crystal is itself among the listed phases, one built by analogy with a form of La₂C₂ON₄.", "No moments survive from a start with parallel spins.", "The band gap is indirect, from the zone-boundary point k = (0.5, 0.5, −0.5) to a point near k = (0.23, 0, −0.34). The least direct gap lies at a point near k = (0.33, 0, −0.42). Here k is in the reciprocal axes of the conventional cell."]}, "run_times": {"relaxation_and_ground_state": ["The learned potential PET-MAD, first guess at the structure, which DFT may not use (18 atoms): 13 s on 4 vCPUs (AMD EPYC).", "r²SCAN single point, 2 runs (18 atoms): 13 s (24 k-points) and 92 s (48 k-points, spin-polarised) on 4 vCPUs (Intel Xeon).", "r²SCAN single point (18 atoms, 144 k-points): 14 s on 16 vCPUs (Intel Xeon).", "r²SCAN relaxation (18 atoms, 48 k-points, 9 steps): 80 s on 16 vCPUs (Intel Xeon).", "r²SCAN single point with band energies, 2 runs (18 atoms, 48 k-points): 16 s (bands at 77 k-points) and 17 s (bands at 57 k-points) on 16 vCPUs (Intel Xeon).", "r²SCAN+SOC single point with band energies (18 atoms, 24 k-points, bands at 14 k-points): 56 s on 16 vCPUs (Intel Xeon).", "Together these used 57 vCPU-minutes."]}}